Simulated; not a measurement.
{"formula": "CsPbBr3", "space_group": "Pnma", "property": "an insulator's quasiparticle gap, as photoemission measures it", "method": {"name": "G₀W₀, starting from the crystal as relaxed in r²SCAN+rVV10", "program": "dft", "settings": {"start": "HSE06"}, "as_run": ["G₀W₀ from HSE06, by the DFT code, on the structure that r²SCAN+rVV10 relaxed in the DFT code, with the screening's full dependence on frequency and without spin–orbit coupling or phonons."], "by_quantity": ["band gap, least direct gap: G₀W₀ from HSE06"], "in_general": "One step of many-body perturbation theory corrects a starting functional's band edges for screened exchange and correlation. Excitons, phonons and spin–orbit coupling, which usually lower absorption edges, are left out. Started from r²SCAN it averaged 0.1 eV above 24 simple solids' measured gaps, and started from HSE06 0.3, scattering by 0.2. From r²SCAN, shallow filled d levels left gaps too narrow, by 1.4 eV in CuCl and 0.5 in ZnO, probably partly because our basis is incomplete. The DFT code calculates the quasiparticle levels. Our own scripts extrapolate them in plane waves and k-points, interpolate the corrections onto the crystal's denser bands, and for heavy atoms may estimate spin–orbit coupling from its effect in r²SCAN."}, "notes": ["G₀W₀ from HSE06, by the DFT code, on the structure that r²SCAN+rVV10 relaxed in the DFT code, with the screening's full dependence on frequency and without spin–orbit coupling or phonons."], "values": {"band_gap_by_G₀W₀_from_HSE06_in_eV": 3.79, "least_direct_gap_by_G₀W₀_from_HSE06_in_eV": 3.79, "excess_of_the_least_direct_gap_over_the_band_gap_by_G₀W₀_from_HSE06_in_eV": 0}, "structure": {"cell": {"a": 8.434, "b": 11.736, "c": 7.909}, "sites": [["Cs", "4c", 0.0727, 0.25, 0.4746], ["Pb", "4a", 0, 0, 0], ["Br", "4c", 0.4958, 0.25, 0.57], ["Br", "8d", 0.196, 0.5362, 0.6891]], "relaxed_in": "r²SCAN+rVV10", "starting_structure": "a measured one from the Crystallography Open Database"}, "notes_on_the_results": {"notes": ["Band gap by G₀W₀: 3.79 eV, direct, at Γ.", "In HSE06, G₀W₀'s two edge states lie 2.65 eV apart. With bare exact exchange in place of HSE06's exchange and correlation they would lie 7.5 eV apart, so screening takes back 3.7 eV. The quasiparticles' weights Z are 0.81 at the top and 0.82 at the bottom.", "Convergence: 8 k-points, with the screening and the empty bands cut off at 100 eV, give an unconverged 3.44 eV. Extrapolating the mesh, from 4 and 8 points, changes that by +0.01 eV. Extrapolating the basis, by runs with harder PAW files and cutoffs of up to 260 eV on a coarser mesh, from r²SCAN, and by a remainder that is fitted to higher cutoffs in small cells, changes it by +0.35 eV. The numerical error is about ±0.07 eV, mostly from the basis.", "Spin–orbit coupling narrows r²SCAN's gap by 1.11 eV."], "on_the_method": {"caveats": ["The numerical error is about ±0.07 eV, mostly from the basis."], "uncertainty_of_the_calculation": {"band gap": "0.07 eV"}}}, "run_times": {"this_calculation": ["G₀W₀@HSE06 quasiparticle energies with their ground state (20 atoms, 4 k-points, 1,866 bands, 100 eV screening cutoff): 28 min on 16 vCPUs (AMD EPYC).", "G₀W₀@HSE06 quasiparticle energies with their ground state (20 atoms, 8 k-points, 1,866 bands, 100 eV screening cutoff): 26 min on 60 vCPUs (AMD EPYC).", "G₀W₀@r²SCAN quasiparticle energies with their ground state (20 atoms, 1 k-point, 1,866 bands, 100 eV screening cutoff): 3.4 min on 4 vCPUs (AMD EPYC).", "G₀W₀@r²SCAN quasiparticle energies with their ground state, 2 runs (20 atoms, 1 k-point): 2.9 min (2,077 bands, 105 eV screening cutoff) and 7.2 min (3,932 bands, 165 eV screening cutoff) on 16 vCPUs (AMD EPYC).", "G₀W₀@r²SCAN quasiparticle energies with their ground state (20 atoms, 1 k-point, 7,616 bands, 260 eV screening cutoff): 22 min on 60 vCPUs (AMD EPYC).", "r²SCAN+rVV10 single point with band energies (20 atoms, 18 k-points, bands at 1 k-point): 21 s on 4 vCPUs (AMD EPYC).", "r²SCAN single point (20 atoms, 18 k-points): 10 s on 4 vCPUs (AMD EPYC).", "r²SCAN single point (20 atoms, 72 k-points): 16 s on 16 vCPUs (Intel Xeon).", "r²SCAN single point with band energies (20 atoms, 18 k-points, bands at 47 k-points): 32 s on 16 vCPUs (Intel Xeon).", "r²SCAN single point with band energies (20 atoms, 18 k-points, bands at 4 k-points): 13 s on 4 vCPUs (AMD EPYC).", "r²SCAN+SOC single point with band energies (20 atoms, 18 k-points, with a search for the band edges over many further k-points): 11 min on 16 vCPUs (AMD EPYC).", "Together these used 61 vCPU-hours."]}}